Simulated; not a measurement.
{"material": "AgSbO₃/KNbO₃ on SrTiO₃(001)", "family": "junctions of perovskite oxides", "design": {"substrate": "SrTiO3", "face": "001", "first": "AgSbO3", "second": "KNbO3"}, "junction": "AgSbO₃/KNbO₃ on SrTiO₃(001)", "structure": "perovskite", "substrate": "SrTiO₃", "face": "(001)", "method": {"program": "dft", "version": "0.2.0 for most permittivities and relaxations of superlattices", "settings": "PAW at 520 eV. Each layer is relaxed in r²SCAN as a strained bulk crystal. Its band edges are those of a dielectric-dependent hybrid, which is PBE0 with its share of exact exchange set once to the inverse of the layer's electronic permittivity in r²SCAN. r²SCAN adds the shifts from a finer k-mesh and from spin–orbit coupling. The potentials at the atoms of an r²SCAN superlattice line up the two layers, whose middles are held while the interfaces relax, and the barriers are the mean of its two interfaces'."}, "check_against_measurements": {"summary": "The barrier for holes was compared with five measured junctions (Schafranek et al., 2011; Treske et al., 2015; Baniecki et al., 2017; Kim et al., 2019; Hoffmann et al., 2026), which are too few for a verdict. Two of the five are photoemission values that their authors think 0.3 and 0.4 eV too small, and two more junctions were left out since laboratories disagree. Its mean error was 0.58 eV in a value, more than the measured values' mean size of 0.34 eV, and 0.43 eV in a change between two junctions, which beats predicting no change (0.73 eV) only through one of the five. Two barriers calculated as 1.1 eV were measured as 0.16 and 0.30 eV, and one calculated as −0.54 eV as 0.15 eV. HSE06, which hadn't been chosen beforehand, did better on the same five, with 0.37 eV in a value and 0.16 eV in a change. The barrier for electrons did worse than predicting no change, with a mean error of 1.2 eV on six junctions, whose values were derived from valence offsets and gaps, or from tunnelling fits that their authors call underestimates (Kim et al., 2017 and 2019; Cho et al., 2021). Alloys and the gaps are unchecked.", "properties": {"barrier for holes": {"bar": "missed, with too few cases, an error in a change of 0.43 eV, against a bar of 0.35 and 0.73 for predicting no change, and an error in a value of 0.58 eV, against a bar of 0.17", "least_change_taken_as_resolved": "0.75 eV"}}, "failed": {"barrier for electrons": "an error in a change of 0.83 eV, against a bar of 0.13 and 0.27 for predicting no change"}}, "warnings": "An alloy is one small ordered cell, the interfaces are undoped, and the atoms don't vibrate. Whether a layer could be grown, or would relax its strain, separate or take another structure, is untested. Each bulk layer keeps a centre of inversion, so a ferroelectric is calculated unpolarised. The superlattice's free planes can polarise. In five junctions with a titanate, barring their moves in the plane changed the r²SCAN line-up by up to 0.05 eV. Relaxed in the DFT code's r²SCAN, eleven alloys' lattice constants lay from 0.1% below to 0.8% above the interpolated ones, so an alloy's strains can be out by that much. Two B cations in equal amounts are in rock-salt order, whose gap may be far from a random alloy's. The layers share an AO plane at one interface and a BO₂ plane at the other, and the barriers are the mean of the two. Those planes leave no charge even where the cations' valences differ, so any electron gas is left out.", "definitions": "The barrier for electrons is the second layer's conduction edge less the first's, and that for holes is the first's valence edge less the second's. Of the four methods, the last is the result, and the only one that the check against measurements speaks of. The substrate only sets the lattice in the plane. Strain is positive under tension, against a lattice that in an alloy is interpolated linearly between calculated ones.", "barriers_from_the_first_layer_into_the_second_eV": {"r²SCAN": {"electrons": 1.149, "holes": 0.664}, "HSE06": {"electrons": 1.415, "holes": 0.432}, "dielectric-dependent hybrid": {"electrons": 1.4, "holes": 0.572}, "that hybrid with spin–orbit coupling": {"electrons": 1.354, "holes": 0.63}}, "calculated_alignment": "straddling (type I)", "layers": [{"material": "AgSbO₃", "is_an_ordered_model_of_an_alloy": false, "strains_along_the_cell_vectors_in_the_plane_percent": [0.05, 0.05], "principal_strains_in_the_plane_percent": [0.05, 0.05], "strain_along_the_growth_percent": -0.03, "mean_bonds_A": {"Sb–O": 1.999}, "mean_B_O_B_angles_degrees": {"in the plane": 155.3, "across the plane": 155.1}, "electronic_permittivity_r2scan": 6.03, "share_of_exact_exchange": 0.166, "orbitals_of_the_edges_r2scan": {"valence": {"O 2s": 0.007, "O 2p": 0.339, "Sb 5p": 0.006, "Ag 4d": 0.645}, "conduction": {"O 2s": 0.174, "O 2p": 0.365, "Sb 5s": 0.211, "Ag 5s": 0.159, "Ag 4d": 0.089}}, "gap_eV": {"r²SCAN": 0.189, "HSE06": 1.047, "dielectric-dependent hybrid": 1.056, "that hybrid with spin–orbit coupling": 0.999}, "structure_before_relaxing_A": {"symbols": ["O", "O", "O", "O", "O", "O", "O", "O", "O", "O", "O", "O", "Sb", "Sb", "Sb", "Sb", "Ag", "Ag", "Ag", "Ag"], "cell": [[5.524, 0.0, 0.0], [0.0, 5.524, 0.0], [0.0, 0.0, 7.805455]], "positions": [[1.2429, 1.5191, -0.195133], [4.0049, 1.2429, 0.195133], [1.5191, 4.2811, -0.195133], [4.2811, 4.0049, 0.195133], [0.276204, 0.0, 1.951364], [2.485796, 2.762, 1.951364], [1.5191, 1.2429, 4.097861], [4.2811, 1.5191, 3.707595], [1.2429, 4.0049, 4.097861], [4.0049, 4.2811, 3.707595], [-0.276204, 0.0, 5.854092], [3.038204, 2.762, 5.854092], [0.0, 0.0, 0.0], [2.762, 2.762, 0.0], [0.0, 0.0, 3.902728], [2.762, 2.762, 3.902728], [2.762, 0.0, 1.951364], [0.0, 2.762, 1.951364], [2.762, 0.0, 5.854092], [0.0, 2.762, 5.854092]]}, "structure_after_relaxing_A": {"symbols": ["O", "O", "O", "O", "O", "O", "O", "O", "O", "O", "O", "O", "Sb", "Sb", "Sb", "Sb", "Ag", "Ag", "Ag", "Ag"], "cell": [[5.524, 0.0, 0.0], [0.0, 5.524, 0.0], [0.0, 0.032495, 7.805707]], "positions": [[1.16808, 1.625735, 7.500902], [3.93008, 1.16876, 0.304805], [1.59392, 4.387735, 7.500902], [4.35592, 3.93076, 0.304805], [0.431335, 0.008124, 1.951427], [2.330665, 2.770124, 1.951427], [1.59392, 1.185007, 4.207658], [4.35592, 1.609488, 3.598049], [1.16808, 3.947007, 4.207658], [3.93008, 4.371488, 3.598049], [5.092665, 0.024371, 5.85428], [3.193335, 2.786371, 5.85428], [0.0, 0.0, -0.0], [2.762, 2.762, 0.0], [0.0, 0.016247, 3.902853], [2.762, 2.778247, 3.902853], [2.759976, 0.008124, 1.951427], [0.002024, 2.770124, 1.951427], [2.764024, 0.024371, 5.85428], [-0.002024, 2.786371, 5.85428]]}}, {"material": "KNbO₃", "is_an_ordered_model_of_an_alloy": false, "strains_along_the_cell_vectors_in_the_plane_percent": [-2.26, -2.26], "principal_strains_in_the_plane_percent": [-2.26, -2.26], "strain_along_the_growth_percent": 0.91, "mean_bonds_A": {"Nb–O": 1.974}, "mean_B_O_B_angles_degrees": {"in the plane": 179.7, "across the plane": 179.9}, "electronic_permittivity_r2scan": 5.63, "share_of_exact_exchange": 0.178, "orbitals_of_the_edges_r2scan": {"valence": {"O 2p": 0.999}, "conduction": {"Nb 4d": 1.0}}, "gap_eV": {"r²SCAN": 2.002, "HSE06": 2.894, "dielectric-dependent hybrid": 3.028, "that hybrid with spin–orbit coupling": 2.983}, "structure_before_relaxing_A": {"symbols": ["O", "O", "O", "O", "O", "O", "O", "O", "O", "O", "O", "O", "Nb", "Nb", "Nb", "Nb", "K", "K", "K", "K"], "cell": [[5.524, 0.0, 0.0], [0.0, 5.524, 0.0], [0.0, 0.0, 8.102603]], "positions": [[1.2429, 1.5191, -0.202594], [4.0049, 1.2429, 0.202594], [1.5191, 4.2811, -0.202594], [4.2811, 4.0049, 0.202594], [0.276161, 0.0, 2.025651], [2.485839, 2.762, 2.025651], [1.2429, 1.5191, 4.253895], [4.0049, 1.2429, 3.848708], [1.5191, 4.2811, 4.253895], [4.2811, 4.0049, 3.848708], [-0.276161, 0.0, 6.076952], [3.038161, 2.762, 6.076952], [0.0, 0.0, 0.0], [2.762, 2.762, 0.0], [0.0, 0.0, 4.051302], [2.762, 2.762, 4.051302], [2.762, 0.0, 2.025651], [0.0, 2.762, 2.025651], [2.762, 0.0, 6.076952], [0.0, 2.762, 6.076952]]}, "structure_after_relaxing_A": {"symbols": ["O", "O", "O", "O", "O", "O", "O", "O", "O", "O", "O", "O", "Nb", "Nb", "Nb", "Nb", "K", "K", "K", "K"], "cell": [[5.524, 0.0, 0.0], [0.0, 5.524, 0.0], [0.0, 0.0, 8.064634]], "positions": [[1.378053, 1.383935, 8.0637], [4.140053, 1.378065, 0.000934], [1.383947, 4.145935, 8.0637], [4.145947, 4.140065, 0.000934], [0.001094, 0.00026, 2.016159], [2.760906, 2.76226, 2.016159], [1.378053, 1.383935, 4.033251], [4.140053, 1.378065, 4.031383], [1.383947, 4.145935, 4.033251], [4.145947, 4.140065, 4.031383], [5.522906, -0.00026, 6.048476], [2.763094, 2.76174, 6.048476], [0.0, -0.0, 0.0], [2.762, 2.762, 0.0], [0.0, -0.0, 4.032317], [2.762, 2.762, 4.032317], [2.762119, 2.6e-05, 2.016159], [-0.000119, 2.762026, 2.016159], [2.761881, -2.6e-05, 6.048476], [0.000119, 2.761974, 6.048476]]}}], "superlattice": {"thicknesses_A": {"AgSbO₃": 21.5, "KNbO₃": 26.2}, "atoms_held": [1, 3, 6, 8, 11, 14, 17, 20, 23, 26, 29, 31, 34, 36, 39, 42, 45, 48, 51, 53, 56, 59, 63, 66, 70, 73, 76, 79, 82, 85, 89, 92, 95, 98, 102, 105, 108, 111, 115, 118], "structure_before_relaxing_A": {"symbols": ["O", "O", "O", "O", "O", "O", "O", "O", "O", "O", "O", "O", "O", "O", "O", "O", "O", "O", "O", "O", "O", "O", "O", "O", "O", "O", "O", "O", "O", "O", "O", "O", "O", "Sb", "Sb", "Sb", "Sb", "Sb", "Sb", "Sb", "Sb", "Sb", "Sb", "Sb", "Ag", "Ag", "Ag", "Ag", "Ag", "Ag", "Ag", "Ag", "Ag", "Ag", "Ag", "O", "O", "O", "O", "O", "O", "O", "O", "O", "O", "O", "O", "O", "O", "O", "O", "O", "O", "O", "O", "O", "O", "O", "O", "O", "O", "O", "O", "O", "O", "O", "O", "O", "O", "O", "O", "O", "O", "O", "Nb", "Nb", "Nb", "Nb", "Nb", "Nb", "Nb", "Nb", "Nb", "Nb", "Nb", "Nb", "Nb", "K", "K", "K", "K", "K", "K", "K", "K", "K", "K", "K", "K", "K"], "cell": [[5.524, 0.0, 0.0], [0.0, 5.524, 0.0], [0.0, 0.089361, 47.675755]], "positions": [[1.16808, 1.682601, 47.37095], [1.16808, 1.625735, 7.500902], [1.16808, 1.65823, 15.306609], [3.93008, 1.201255, 8.110512], [3.93008, 1.23375, 15.916219], [1.59392, 4.444601, 47.37095], [1.59392, 4.387735, 7.500902], [1.59392, 4.42023, 15.306609], [4.35592, 3.963255, 8.110512], [4.35592, 3.99575, 15.916219], [0.431335, 0.008124, 1.951427], [0.431335, 0.040619, 9.757134], [0.431335, 0.073114, 17.562841], [2.330665, 2.770124, 1.951427], [2.330665, 2.802619, 9.757134], [2.330665, 2.835114, 17.562841], [1.59392, 1.185007, 4.207658], [1.59392, 1.217502, 12.013365], [1.59392, 1.249997, 19.819072], [4.35592, 1.609488, 3.598049], [4.35592, 1.641983, 11.403756], [4.35592, 1.674478, 19.209463], [1.16808, 3.947007, 4.207658], [1.16808, 3.979502, 12.013365], [1.16808, 4.011997, 19.819072], [3.93008, 4.371488, 3.598049], [3.93008, 4.403983, 11.403756], [3.93008, 4.436478, 19.209463], [5.092665, 0.024371, 5.85428], [5.092665, 0.056866, 13.659987], [3.193335, 2.786371, 5.85428], [3.193335, 2.818866, 13.659987], [3.193335, 2.851361, 21.465694], [0.0, 0.0, 0.0], [0.0, 0.032495, 7.805707], [0.0, 0.06499, 15.611414], [2.762, 2.794495, 7.805707], [2.762, 2.82699, 15.611414], [0.0, 0.016247, 3.902853], [0.0, 0.048742, 11.70856], [0.0, 0.081237, 19.514267], [2.762, 2.778247, 3.902853], [2.762, 2.810742, 11.70856], [2.762, 2.843237, 19.514267], [2.759976, 0.008124, 1.951427], [2.759976, 0.040619, 9.757134], [2.759976, 0.073114, 17.562841], [0.002024, 2.770124, 1.951427], [0.002024, 2.802619, 9.757134], [0.002024, 2.835114, 17.562841], [2.764024, 0.024371, 5.85428], [2.764024, 0.056866, 13.659987], [5.521976, 2.786371, 5.85428], [5.521976, 2.818866, 13.659987], [5.521976, 2.851361, 21.465694], [1.378053, 1.473296, 23.480919], [1.378053, 1.473296, 31.545553], [1.378053, 1.473296, 39.610187], [4.140053, 1.467426, 23.482787], [4.140053, 1.467426, 31.547421], [4.140053, 1.467426, 39.612055], [4.140053, 1.378065, 0.000934], [1.383947, 4.235296, 23.480919], [1.383947, 4.235296, 31.545553], [1.383947, 4.235296, 39.610187], [4.145947, 4.229426, 23.482787], [4.145947, 4.229426, 31.547421], [4.145947, 4.229426, 39.612055], [4.145947, 4.140065, 0.000934], [0.001094, 0.089621, 25.498012], [0.001094, 0.089621, 33.562646], [0.001094, 0.089621, 41.62728], [2.760906, 2.851621, 25.498012], [2.760906, 2.851621, 33.562646], [2.760906, 2.851621, 41.62728], [1.378053, 1.473296, 27.515104], [1.378053, 1.473296, 35.579738], [1.378053, 1.473296, 43.644372], [4.140053, 1.467426, 27.513236], [4.140053, 1.467426, 35.57787], [4.140053, 1.467426, 43.642504], [1.383947, 4.235296, 27.515104], [1.383947, 4.235296, 35.579738], [1.383947, 4.235296, 43.644372], [4.145947, 4.229426, 27.513236], [4.145947, 4.229426, 35.57787], [4.145947, 4.229426, 43.642504], [5.522906, 0.089101, 21.465695], [5.522906, 0.089101, 29.530329], [5.522906, 0.089101, 37.594963], [5.522906, 0.089101, 45.659597], [2.763094, 2.851101, 29.530329], [2.763094, 2.851101, 37.594963], [2.763094, 2.851101, 45.659597], [0.0, 0.089361, 23.481853], [0.0, 0.089361, 31.546487], [0.0, 0.089361, 39.611121], [2.762, 2.851361, 23.481853], [2.762, 2.851361, 31.546487], [2.762, 2.851361, 39.611121], [2.762, 2.762, -0.0], [0.0, 0.089361, 27.51417], [0.0, 0.089361, 35.578804], [0.0, 0.089361, 43.643438], [2.762, 2.851361, 27.51417], [2.762, 2.851361, 35.578804], [2.762, 2.851361, 43.643438], [2.762119, 0.089387, 25.498012], [2.762119, 0.089387, 33.562646], [2.762119, 0.089387, 41.62728], [5.523881, 2.851387, 25.498012], [5.523881, 2.851387, 33.562646], [5.523881, 2.851387, 41.62728], [2.761881, 0.089335, 21.465695], [2.761881, 0.089335, 29.530329], [2.761881, 0.089335, 37.594963], [2.761881, 0.089335, 45.659597], [0.000119, 2.851335, 29.530329], [0.000119, 2.851335, 37.594963], [0.000119, 2.851335, 45.659597]]}, "structure_after_relaxing_A": {"symbols": ["O", "O", "O", "O", "O", "O", "O", "O", "O", "O", "O", "O", "O", "O", "O", "O", "O", "O", "O", "O", "O", "O", "O", "O", "O", "O", "O", "O", "O", "O", "O", "O", "O", "Sb", "Sb", "Sb", "Sb", "Sb", "Sb", "Sb", "Sb", "Sb", "Sb", "Sb", "Ag", "Ag", "Ag", "Ag", "Ag", "Ag", "Ag", "Ag", "Ag", "Ag", "Ag", "O", "O", "O", "O", "O", "O", "O", "O", "O", "O", "O", "O", "O", "O", "O", "O", "O", "O", "O", "O", "O", "O", "O", "O", "O", "O", "O", "O", "O", "O", "O", "O", "O", "O", "O", "O", "O", "O", "O", "Nb", "Nb", "Nb", "Nb", "Nb", "Nb", "Nb", "Nb", "Nb", "Nb", "Nb", "Nb", "Nb", "K", "K", "K", "K", "K", "K", "K", "K", "K", "K", "K", "K", "K"], "cell": [[5.524, 0.0, 0.0], [0.0, 5.524, 0.0], [0.0, 0.089361, 47.675755]], "positions": [[1.326853, 1.516435, 47.515917], [1.16808, 1.625735, 7.500902], [1.150016, 1.673099, 15.343617], [3.93008, 1.201255, 8.110512], [3.908885, 1.217302, 15.924494], [1.457477, 4.287779, 47.508473], [1.59392, 4.387735, 7.500902], [1.601573, 4.431639, 15.298923], [4.35592, 3.963255, 8.110512], [4.376102, 3.972573, 15.886248], [0.360422, -0.049309, 1.946298], [0.431335, 0.040619, 9.757134], [0.381585, 0.021315, 17.55917], [2.463592, 2.743967, 1.971094], [2.330665, 2.802619, 9.757134], [2.372095, 2.924661, 17.559659], [1.617637, 1.1627, 4.172361], [1.59392, 1.217502, 12.013365], [1.611723, 1.248485, 19.641541], [4.389986, 1.641649, 3.604], [4.35592, 1.641983, 11.403756], [4.378873, 1.705065, 19.290306], [1.141925, 3.925605, 4.17698], [1.16808, 3.979502, 12.013365], [1.143578, 3.995322, 19.832901], [3.897833, 4.40627, 3.612965], [3.93008, 4.403983, 11.403756], [3.902968, 4.479055, 19.347852], [5.101247, 0.027432, 5.853033], [5.092665, 0.056866, 13.659987], [3.189224, 2.783646, 5.856809], [3.193335, 2.818866, 13.659987], [2.989089, 2.822405, 21.487181], [0.008614, -0.009581, -0.030318], [0.0, 0.032495, 7.805707], [-0.005355, 0.060486, 15.610367], [2.762, 2.794495, 7.805707], [2.762675, 2.831127, 15.610406], [-0.002785, 0.020324, 3.89822], [0.0, 0.048742, 11.70856], [0.015696, 0.087229, 19.513468], [2.764788, 2.783775, 3.914446], [2.762, 2.810742, 11.70856], [2.753827, 2.848026, 19.514617], [2.774817, 0.051012, 1.90187], [2.759976, 0.040619, 9.757134], [2.76004, 0.07119, 17.577986], [0.002897, 2.805734, 1.903793], [0.002024, 2.802619, 9.757134], [0.002606, 2.832289, 17.57722], [2.762332, 0.022918, 5.85361], [2.764024, 0.056866, 13.659987], [5.527281, 2.783755, 5.853422], [5.521976, 2.818866, 13.659987], [5.511546, 2.798377, 21.538908], [1.338105, 1.535759, 23.449225], [1.378053, 1.473296, 31.545553], [1.409504, 1.451039, 39.604838], [4.121953, 1.460785, 23.606971], [4.140053, 1.467426, 31.547421], [4.176344, 1.480344, 39.617036], [4.082175, 1.293241, 0.105533], [1.406529, 4.274983, 23.449569], [1.383947, 4.235296, 31.545553], [1.409093, 4.247896, 39.604754], [4.136398, 4.255062, 23.560233], [4.145947, 4.229426, 31.547421], [4.176858, 4.218326, 39.616577], [4.232766, 4.048034, 0.094397], [0.051143, 0.085375, 25.503546], [0.001094, 0.089621, 33.562646], [0.01881, 0.085794, 41.642816], [2.730722, 2.860747, 25.501137], [2.760906, 2.851621, 33.562646], [2.74694, 2.848707, 41.612575], [1.413578, 1.457721, 27.530874], [1.378053, 1.473296, 35.579738], [1.359039, 1.477188, 43.662712], [4.178223, 1.487401, 27.502025], [4.140053, 1.467426, 35.57787], [4.116952, 1.456889, 43.603722], [1.41531, 4.247686, 27.537872], [1.383947, 4.235296, 35.579738], [1.352141, 4.209299, 43.66333], [4.174007, 4.220551, 27.504796], [4.145947, 4.229426, 35.57787], [4.111113, 4.242794, 43.604901], [5.396227, 0.181042, 21.493901], [5.522144, 0.090428, 29.531309], [5.522906, 0.089101, 37.594963], [5.439585, 0.080708, 45.653681], [2.775209, 2.850101, 29.531176], [2.763094, 2.851101, 37.594963], [2.837712, 2.840737, 45.653927], [-0.000761, 0.028046, 23.48908], [0.0, 0.089361, 31.546487], [-0.041045, 0.088905, 39.592845], [2.779629, 2.78573, 23.498818], [2.762, 2.851361, 31.546487], [2.717398, 2.851036, 39.631784], [2.729126, 2.757645, 0.004629], [-0.041351, 0.079152, 27.514375], [0.0, 0.089361, 35.578804], [0.037981, 0.089024, 43.622109], [2.716124, 2.841701, 27.521636], [2.762, 2.851361, 35.578804], [2.807802, 2.851468, 43.665771], [2.758171, 0.073789, 25.516276], [2.762119, 0.089387, 33.562646], [2.763334, 0.087909, 41.624158], [5.520152, 2.83773, 25.505723], [5.523881, 2.851387, 33.562646], [5.523447, 2.849521, 41.626639], [2.759114, 0.039193, 21.559147], [2.756754, 0.087029, 29.535435], [2.761881, 0.089335, 37.594963], [2.768767, 0.093973, 45.631448], [-0.006211, 2.849003, 29.533954], [0.000119, 2.851335, 37.594963], [0.003689, 2.851879, 45.636169]]}}, "run_times": ["r²SCAN relaxation of a strained layer in the DFT code, 4 runs (20 atoms): 18 to 54 s each on 16 vCPUs (AMD EPYC, Intel Xeon).", "r²SCAN bands and permittivity of a strained layer in the DFT code, 2 runs (20 atoms): 104 to 142 s each on 16 vCPUs (AMD EPYC, Intel Xeon).", "r²SCAN, HSE06, dielectric-dependent hybrid and spin–orbit levels of a strained layer in the DFT code, 2 runs (20 atoms): 104 to 164 s each on 16 vCPUs (AMD EPYC, Intel Xeon).", "r²SCAN relaxation of the superlattice (120 atoms): 259 s on 16 vCPUs (AMD EPYC)."]}